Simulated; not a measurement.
{"formula": "Sn4Se3S", "space_group": "Pm", "property": "refractive index and optical absorption", "method": {"name": "r²SCAN+rVV10 by independent particles, moved to HSE06's gap, without excitons, local fields, phonons or spin–orbit coupling", "program": "dft", "known_error": "In our tests on 54 crystals with direct gaps over 1.2 eV, it missed the refractive index measured below the gap by 3% on average, while Abbe numbers were about a quarter too high, and absorption near the edge was often only half the measured."}, "notes": ["Local fields would lower the index and the absorption most for light polarised perpendicular to its layers. In our tests on four layered semiconductors, that index less the one within the layers was 0.2 to 0.6 too high, so a large birefringence may be half the real one, and a small one many times too small or of the wrong sign.", "Coordinates of k are in the reciprocal axes of the conventional cell."], "caution": "Some of these results are doubtful; see the notes after them.", "structure": {"cell": {"a": 4.559, "b": 4.079, "c": 11.425, "beta": 90.15}, "sites": [["Sn", "1a", 0, 0, 0], ["Sn", "1a", 0.2405, 0, 0.502], ["Sn", "1b", 0.4662, 0.5, 0.2595], ["Sn", "1b", 0.7451, 0.5, 0.7711], ["Se", "1a", 0.3438, 0, 0.7416], ["Se", "1a", 0.8715, 0, 0.2362], ["Se", "1b", 0.8398, 0.5, 0.5332], ["S", "1b", 0.3674, 0.5, 0.0335]], "relaxed_in": "r²SCAN+rVV10", "starting_structure": "a calculated one from the Open Quantum Materials Database"}, "values": {"refractive_index_at_long_wavelengths": 3.76, "electronic_permittivity": 14.2, "refractive_index_at_589_nm": 5.25, "refractive_index_at_589_nm_by_polarisation": {"at 7° from a": 4.73, "nearly perpendicular to the ab plane": 5.5, "along b": 5.5}, "birefringence_at_long_wavelengths": 0.188, "birefringence_at_589_nm": 0.777, "abbe_number": null, "onset_of_direct_absorption_at_1_per_μm_eV": 1.44, "onset_above_band_gap_eV": 0.45, "onset_of_direct_absorption_at_10_per_μm_eV": 1.86, "direct_absorption_at_589_nm_per_μm": 30, "efficiency_of_an_ideal_solar_cell_0.5_μm_thick_by_direct_absorption_percent": 20.2}, "ground_state": {"method": "r²SCAN+rVV10", "program": "dft", "energy_above_hull_meV_per_atom": 3, "magnetic_order": "none"}, "notes_on_the_results": {"notes": ["Every transition is moved up by 0.18 eV, which makes the least direct gap 1.35 eV, as in HSE06. The band gap in HSE06 is 0.99 eV, and without phonons nothing is absorbed between the two.", "The transition across r²SCAN+rVV10's least direct gap, at a point near k = (0, 0.31, 0), is allowed: its Kane energy 2|p|²/m is 2.33 eV, as a mean over polarisations.", "Some polarisation reaches 1 per μm at 1.36 eV, and at 1.58 eV all of them do, a spread of 0.22 eV. The first polarisation lies along b and the last at 5° from c, 90° apart.", "Up to 8 eV, the mean ε₂, smoothed, has peaks of 21 at 2.7 eV and 19 at 4.0 eV.", "Light of 589 nm lies above the direct gap, so the index there is the real part of a complex one, which we haven't tested and which can change fast with the wavelength. The mean index doesn't rise from 656 nm to 486, where it is 4.94 and 4.66, so it has no Abbe number.", "Sunlight (AM1.5G) offers 48.8 mA/cm² above the band gap of 0.99 eV, of which a film 500 nm thick on a mirror, with no reflection at its front, absorbs 31.9 by direct transitions. With only the radiative loss of a perfect absorber with that gap, a film's efficiency would be 20.2%. With so indirect a gap a real film also absorbs with a phonon's help, as silicon does, and could be far more efficient.", "Spin–orbit coupling, which is left out, narrows the least direct gap by 0.06 eV, and may move the onsets by as much.", "The onsets share the error of HSE06's gap. In our tests on 27 semiconductors to which it gave under 1 eV, HSE06 missed the measured gap by 0.2 eV on average.", "The remaining notes are on the crystal's structure and ground state.", "At its size, the gap in r²SCAN+rVV10 is typically 20 to 40% too narrow, by our tests, and can be under half the real one."]}, "run_times": {"this_property": ["HSE06 single point with band energies (8 atoms, 72 k-points, bands at 8 k-points): 41 s on 16 vCPUs (AMD EPYC).", "r²SCAN+rVV10 single point with independent-particle optics, 2 runs (8 atoms, 168 k-points): 49 s (1 k-point for the optics, 13 empty bands) and 22 min (39 empty bands) on 4 vCPUs (AMD EPYC).", "Together these used 1.7 vCPU-hours."]}}